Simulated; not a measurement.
{"formula": "Ca4Pd3Ag", "space_group": "Pmm2", "property": "electric field gradients and quadrupole couplings", "method": {"name": "r²SCAN", "program": "our DFT code", "known_error": "In our tests on 74 crystals, 83 quadrupole couplings of various elements lay typically 10% from the measured ones, and within 25% four times in five, though small ones can be far off."}, "notes": ["The gradients are for atoms at rest. Vzz is the tensor's principal value of largest size. A coupling is the size of eQVzz/h, for the isotope's tabulated quadrupole moment Q (Stone, IAEA, INDC(NDS)-0833, 2021). A site's number counts its element's sites in the structure's order."], "caution": "Some of these results are doubtful; see the notes after them.", "values": {"sites": {"Ca1": {"Vzz_1e21_V_per_m2": -0.91, "asymmetry": 0.62, "Vzz_axis": "along c (towards a neighbouring Pd)", "isotope": "43Ca", "quadrupole_coupling_size_MHz": 0.895, "highest_NQR_line_MHz": 0.184}, "Ca2": {"Vzz_1e21_V_per_m2": 0.07, "asymmetry": 0.49, "Vzz_axis": "along c (towards a neighbouring Pd)", "isotope": "43Ca", "quadrupole_coupling_size_MHz": 0.068, "highest_NQR_line_MHz": 0.014}, "Ca3": {"Vzz_1e21_V_per_m2": -0.79, "asymmetry": 0.36, "Vzz_axis": "along a", "isotope": "43Ca", "quadrupole_coupling_size_MHz": 0.78, "highest_NQR_line_MHz": 0.165}, "Ca4": {"Vzz_1e21_V_per_m2": -1.0, "asymmetry": 0.76, "Vzz_axis": "along a", "isotope": "43Ca", "quadrupole_coupling_size_MHz": 0.983, "highest_NQR_line_MHz": 0.198}, "Pd1": {"Vzz_1e21_V_per_m2": 4.95, "asymmetry": 0.5, "isotope": "105Pd", "quadrupole_coupling_size_MHz": 79.1, "highest_NQR_line_MHz": 22.7}, "Pd2": {"Vzz_1e21_V_per_m2": 5.06, "asymmetry": 0.85, "isotope": "105Pd", "quadrupole_coupling_size_MHz": 80.8, "highest_NQR_line_MHz": 21.9}, "Pd3": {"Vzz_1e21_V_per_m2": 2.8, "asymmetry": 0.91, "isotope": "105Pd", "quadrupole_coupling_size_MHz": 44.7, "highest_NQR_line_MHz": 12.0}, "Ag": {"Vzz_1e21_V_per_m2": 7.56, "asymmetry": 0.39}}}, "structure": {"cell": {"a": 3.972, "b": 4.441, "c": 10.898}, "sites": [["Ca", "1a", 0, 0, 0], ["Ca", "1b", 0, 0.5, 0.2941], ["Ca", "1c", 0.5, 0, 0.5074], ["Ca", "1d", 0.5, 0.5, 0.7749], ["Pd", "1a", 0, 0, 0.7216], ["Pd", "1b", 0, 0.5, 0.5675], ["Pd", "1c", 0.5, 0, 0.2208], ["Ag", "1d", 0.5, 0.5, 0.0712]], "relaxed_in": "r²SCAN", "starting_structure": "a guess, made by putting other elements into a known structure and scaling its cell"}, "ground_state": {"method": "r²SCAN", "program": "our DFT code", "energy_above_hull_meV_per_atom": 6, "magnetic_order": "none"}, "notes_on_the_results": {"notes": ["At Ca2, a coarser mesh of k-points changes the gradient by 47%.", "The gradient at Pd1, Pd2 and Pd3 is what is left of large parts that cancel. In our repeats of gradients over 0.3 × 10²¹ V/m² that passed our other checks, our DFT code's and VASP's sizes differed by over a quarter at 3 of 36 sites of Pd and 12 of 55 of Pt.", "At Pd1, Pd2, Pd3 and Ag, a coarser mesh of k-points may change the gradient by up to a quarter, or by 0.04 × 10²¹ V/m² where it is small.", "Where the asymmetry is near 1, Vzz's sign and axis say little."]}, "run_times": {"this_property": ["Our DFT code, r²SCAN single point with electric field gradients, 2 runs (8 atoms): 23 s (960 k-points) and 42 s (2,100 k-points) on 16 vCPUs (Intel Xeon)."]}}